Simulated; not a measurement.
{"formula": "BaSc2As2", "space_group": "I4/mmm", "property": "a calculation that gave no result", "of": {"calculation": "magnetocrystalline anisotropy", "settings": {"functional": "r2SCAN", "self-consistent": false}}, "method": {"name": "magnetocrystalline anisotropy, for the crystal as relaxed in r²SCAN+rVV10", "program": "dft"}, "notes": ["The remaining notes are on the crystal's structure and ground state.", "r²SCAN+rVV10 can give a metal moments that are too large, or that the real one lacks, and can choose the wrong order."], "structure": {"cell": {"a": 4.41, "c": 13.724}, "sites": [["Ba", "2a", 0, 0, 0], ["Sc", "4d", 0, 0.5, 0.25], ["As", "4e", 0, 0, 0.3659]], "relaxed_in": "r²SCAN+rVV10", "starting_structure": "a calculated one from the Alexandria database"}, "ground_state": {"method": "r²SCAN+rVV10", "program": "dft", "energy_above_hull_meV_per_atom": 70, "magnetic_order": "antiferromagnetic"}, "notes_on_the_results": {"notes": ["The anisotropy is not settled, since the spins' response to spin–orbit coupling could not be solved."]}, "run_times": {"this_calculation": ["r²SCAN single point with force-theorem magnetic anisotropy, stopped by an error (10 atoms, 144 k-points, spin-polarised): 20 s on 16 vCPUs (AMD EPYC)."]}}